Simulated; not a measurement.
{"formula": "Zr8Co3Pd", "space_group": "C222", "property": "relaxed structure and formation energy", "method": {"name": "r²SCAN", "program": "dft", "known_error": "On magnetic metals in our tests, it missed measured formation enthalpies by 0.08 eV per atom and volumes by 2% on average. Its competing phases and elements may have used any of our builds. Put on one zero, their energies agreed within 0.13 meV per atom in nine of ten, but about one magnetic run in fifty ended in another state."}, "notes": ["A learned potential took the relaxation's first steps, and DFT finished it. No distortion of lower symmetry was looked for, except any that an order of spins or orbitals brings, so the crystal may be unstable against one.", "The hull is built from a list of measured and predicted phases of these elements, in the same method. Most of those were relaxed by a learned potential and then loosely by DFT, which in a few left the potential's cell as it was.", "In our tests the cohesive energies of 22 transition metals missed by 0.4 eV per atom on average, and a compound carries its elements' errors in proportion.", "The states at the Fermi level are averaged over about 0.1 eV.", "A label such as Zr1 counts that element's sites, in the structure's order.", "The formation energy is relative to ω-Zr (lower in r²SCAN than its usual form), ferromagnetic fcc Co (lower in r²SCAN than its usual form) and fcc Pd (ferromagnetic in r²SCAN, unlike the real metal; the moments lower that metal by about 10 meV per Pd atom).", "Our list of phases has no other structure of this formula, so none was compared.", "r²SCAN puts the magnetic metals Cr, Fe and Co too low in energy beside many of their compounds, so one that has been made can seem unstable, most of all where that element is among its competing phases. In our tests, the formation energies of CoSb, Co₂P, Zr₂Co, HfCo₂, FeGe, FeSi and Cr₃Si lay about 0.1 to 0.2 eV per atom above measured ones, but those of Pt's alloys with Cr or Fe (CrPt₃, FePt, FePt₃ and Fe₃Pt) lay about as far below.", "r²SCAN can give a metal moments that are too large, or that the real one lacks, and can choose the wrong order."], "caution": "Some of these results are doubtful; see the notes after them.", "structure": {"cell": {"a": 5.519, "b": 9.029, "c": 9.131}, "sites": [["Zr", "4k", 0.25, 0.25, 0.5858], ["Zr", "4k", 0.25, 0.25, 0.9208], ["Zr", "8l", 0.2451, 0.4206, 0.2399], ["Co", "2a", 0, 0, 0], ["Co", "2b", 0, 0.5, 0], ["Co", "2c", 0.5, 0, 0.5], ["Pd", "2d", 0, 0, 0.5]], "relaxed_in": "r²SCAN", "before_relaxation": {"source": "a calculated one, made by putting other elements into a structure from the Materials Project or the Crystallography Open Database and relaxing it with the learned potential PET-OMat", "space_group": "C222", "cell": {"a": 5.444, "b": 9.129, "c": 9.122}, "sites": [["Zr", "4k", 0.25, 0.25, 0.5871], ["Zr", "4k", 0.25, 0.25, 0.9206], ["Zr", "8l", 0.2437, 0.4173, 0.2392], ["Co", "2a", 0, 0, 0], ["Co", "2b", 0, 0.5, 0], ["Co", "2c", 0.5, 0, 0.5], ["Pd", "2d", 0, 0, 0.5]]}}, "values": {"formation_energy_eV_per_atom": -0.228, "energy_above_hull_meV_per_atom": 53, "cohesive_energy_eV_per_atom": 5.55, "band_gap_eV": 0.0, "states_at_fermi_level_per_eV_per_atom": 1.0, "unenhanced_sommerfeld_coefficient_mJ_per_K2_per_mol_of_atoms": 2.36, "density_g_per_cm3": 7.39, "volume_Å3_per_atom": 18.96, "magnetic_order": "antiferromagnetic", "kind_of_order_is_decided_in_this_method": false, "net_moment_μB_per_formula_unit": 0.0, "dimensions_of_bonding": 3, "is_polar": false, "nearest_neighbours_Å": {"Zr–Co": 2.67, "Zr–Pd": 2.76}, "neighbours": {"Zr1": "2 Co at 2.76 Å, 2 Pd at 2.76 Å and 11 Zr at 3.06 to 3.56 Å", "Zr2": "4 Co at 2.74 Å and 11 Zr at 3.06 to 3.51 Å", "Zr3": "3 Co (1 at 2.67, 1 at 2.70 and 1 at 2.83 Å), 1 Pd at 2.85 Å and 11 Zr at 3.06 to 3.56 Å", "Co1 and Co2": "8 Zr at 2.67 to 2.74 Å and 2 Co at 2.76 Å", "Co3": "8 Zr (4 at 2.76 and 4 at 2.83 Å) and 2 Pd at 2.76 Å", "Pd": "8 Zr (4 at 2.76 and 4 at 2.85 Å) and 2 Co at 2.76 Å"}, "lowest_mixture_of_other_formulas": [{"formula": "ZrCo", "space_group": "Pm-3m", "share_of_atoms": 0.5, "formation_energy_eV_per_atom": -0.318, "structure_is_from": "the Materials Project"}, {"formula": "Zr2Pd", "space_group": "I4/mmm", "share_of_atoms": 0.25, "formation_energy_eV_per_atom": -0.49, "structure_is_from": "the Materials Project"}, {"formula": "Zr", "share_of_atoms": 0.25}], "energy_above_that_mixture_meV_per_atom": 53}, "notes_on_the_results": {"notes": ["The magnetic order is undecided, since the lowest states are too close to rank with confidence."]}, "run_times": {"relaxation_and_ground_state": ["The learned potential PET-OMat, first guess at the structure, which DFT may not use (12 atoms): 8 s on 4 vCPUs (Intel Xeon).", "r²SCAN single point (12 atoms, 48 k-points, spin-polarised): 6.5 min on 4 vCPUs (AMD EPYC).", "r²SCAN relaxation, 2 runs (spin-polarised): 75 s (12 atoms, 180 k-points, 8 steps) and 2.0 min (24 atoms, 90 k-points, 7 steps) on 16 vCPUs (AMD EPYC).", "r²SCAN single point, 5 runs (12 atoms, 180 k-points, light settings): from 22 s to 2.2 min (spin-polarised) on 4 vCPUs (AMD EPYC), summing to 5.8 min.", "r²SCAN single point, 15 runs (spin-polarised): from 24 s (12 atoms, 256 k-points, light settings) to 3.7 min (24 atoms, 128 k-points, light settings) on 16 vCPUs (AMD EPYC), summing to 27 min.", "r²SCAN single point with band energies (24 atoms, 192 k-points, bands at 120 k-points, spin-polarised): 3.6 min on 16 vCPUs (AMD EPYC).", "Together these used 9.8 vCPU-hours."]}}